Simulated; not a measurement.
{"subject": "Diffusion of one Rh adatom on one layer of pseudomorphic Cu on Rh(111)", "series": ["Adatoms on one layer of pseudomorphic Cu on Rh(111), in which the adatom changes", "Rh adatoms on Rh(111), with a pseudomorphic cap beneath them, in which the cap changes"], "substrate": "The cell has Cu₁₆Rh₄₈ and one adatom, in 10.69 × 10.69 Å at 60°, and is 22.1 Å high. It was cut from the fcc crystal (a = 3.780 Å in PBEsol), with close-packed rows along x, and its lowest 32 atoms are held. The added element's arrangement is a chosen model, begun on the sites that continue the metal's own stacking, and wasn't compared with others, such as mixed, clustered or misfitted ones. The clean slab was relaxed in each semilocal method, also from one random shake, which found nothing lower by over 0.02 eV. No other reconstruction was tried, whatever the real face does.", "method": {"PBEsol": "Plane-wave PAW in the DFT code, with a cutoff of 420 eV (the middle of a smooth one), 3 × 3 k-points centred on Γ, Gaussian smearing of 0.15 eV extrapolated to zero, and a dipole correction. Spin is collinear, with a free moment. Each site and saddle is converged to 0.03 eV/Å on DFT's own forces, and each saddle's DFT curvature along its path is negative or nearly zero, unless a doubt says otherwise. Forces had an SCF tolerance of 1e-6 eV an atom, which is looser than the default. Each energy had the default, and the program's search for lower electronic states. In a magnetic slab that search keeps the order of the slab's moments.", "r²SCAN+rVV10": "Converged in the same way at its own lattice constant (+0.2%), with a cutoff of 450 eV. Its points began at PBEsol's, and it had no search of its own for other sites or paths.", "RPBE": "Converged in the same way at its own lattice constant (+1.9%), with a cutoff of 420 eV. Its points began at PBEsol's, and it had no search of its own for other sites or paths.", "search": "The learned potential PET-MAD-S v1.6.0 and then PET-OMAD-S v1.0.0, corrected to this case's 20 PBEsol points, proposed the structures. From 6 unlike places it found 2 sites and traced 2 paths between sites, and 4 exchanges with one surface atom, of which DFT followed the lowest if it came within about 0.6 eV of the hops. Every energy here is DFT's, but which sites a saddle joins, and the stability of each point in other directions, rest on that corrected potential.", "left_out": "The energies have no zero-point or thermal part, and no spin–orbit coupling. The cell is neutral, and the surface has no defects but those named."}, "known_errors": ["No measurement on a strained, capped, alloyed or partly covered metal was compared. Against 87 measured barriers on flat faces, mostly of metals, r²SCAN+rVV10's median error is 26% (0.08 eV), more often too high than too low, which misses our mark of 20%. Between cases that share an adatom or a substrate and differ by over 0.1 eV, it has the right order in 169 of 186 pairs, with a mean error of 47% of the mean difference. The measurements have errors too, and those of different laboratories sometimes differ severalfold. On the 67 that all three have, the median errors are 25% in r²SCAN+rVV10, 26% in PBEsol and 19% in RPBE.", "Against 26 measured adsorption energies of metal atoms, nearly all on metals, r²SCAN+rVV10's median error is 26% (0.53 eV; always guessing the measured median gives 15%), and it binds too strongly in 21. That misses our mark of 10%.", "A harder search from other starts, begun on another potential, was made for 24 random cases of this sort. It changed none of 31 barriers by over 0.03 eV, and 2 more had a value in only one of the searches. Rearranged structures are only met by chance, and it met one over 0.1 eV below the usual search's lowest in 1 of those cases. In one its lowest site was 1.6 eV (20%) higher.", "In 15 random cases on flat metals, two more layers with a finer k-mesh and more vacuum changed barriers by a mean of 0.01 eV (2% of their mean size) and at most 0.03 eV, and adsorption energies by a mean of 0.04 eV (1% or less of their mean size) and at most 0.14 eV. In 1 case the larger cell gave no barrier. In one more the two cells' lowest sites were unlike structures, 2.8 eV apart.", "In 11 random cases on flat metals, a wider cell changed barriers by a mean of 0.01 eV (3% of their mean size) and at most 0.07 eV, and adsorption energies by a mean of 0.04 eV (1% of their mean size) and at most 0.11 eV. In one more the two cells' lowest sites were unlike structures, 1.1 eV apart."], "meanings": "An adsorption energy is from the clean slab and the free atom, and is negative where the atom binds. A barrier for hopping is the highest saddle on the lowest route that was found from the adatom's lowest site to a copy of it, less that site's energy. A structure counts as rearranged, and not as a site, if an atom of the slab has left its place, or if the adatom lies over 2 Å below where it would touch the slab from above (by covalent radii). In an exchange the adatom takes a surface atom's place, and that atom becomes the adatom. Its barrier also counts from the lowest site.", "doubts": ["Some of these results are doubtful; see the notes after them."], "energies_eV": {"barrier for hopping, in the easiest direction": {"PBEsol": 0.107, "r²SCAN+rVV10": 0.064, "RPBE": 0.091}, "barrier for exchange with a surface atom": {"PBEsol": 0.12, "r²SCAN+rVV10": 0.177, "RPBE": 0.383}, "adsorption energy": {"PBEsol": -4.47, "r²SCAN+rVV10": -3.822, "RPBE": -3.197}, "energy after an exchange, from the adatom's lowest site": {"PBEsol": -1.223}}, "agreement_between_methods": ["The barrier for hopping spans 0.043 eV among these 3 methods, or 49% of their mean size.", "The adsorption energy spans 1.273 eV among these 3 methods, or 33% of their mean size.", "Of the easiest hop and exchange, the easiest hop is lower in r²SCAN+rVV10 and RPBE, while the two lie within 0.02 eV in PBEsol.", "They agree on the sign of each energy that more than one of them gives."], "rates_per_second": {"about": "At 25, 100, 250 and 400 °C, for crossing one copy of that saddle from the site that its barrier counts from, by transition-state theory with no tunnelling or recrossing. Every method takes PBEsol's prefactors, which treat the adatom alone, on a held slab, as a quantum harmonic oscillator. The prefactors haven't been checked against measurements, and an error of 0.1 eV in a barrier changes a rate 49-fold at 25 °C and 5.6-fold at 400 °C.", "hopping, in the easiest direction": {"prefactor": "3.1e12, 3.1e12, 3.0e12, 3.0e12 (from vibrations of 3.4, 3.4 and 5.1 THz at the site, and 3.9 and 4.9 THz across the saddle)", "note": "The barrier is under 3 kT from 25 °C in r²SCAN+rVV10, and from 100 °C in RPBE, and from 250 °C in PBEsol. The motion is then no longer by separate hops, and the rate is only a scale.", "PBEsol": "4.8e10, 1.1e11, 2.8e11, 4.8e11", "r²SCAN+rVV10": "2.5e11, 4.2e11, 7.4e11, 1.0e12", "RPBE": "8.9e10, 1.8e11, 4.0e11, 6.3e11", "fastest_over_slowest": "5.3, 3.8, 2.6, 2.1"}, "exchange with a surface atom": {"prefactor": "3.1e12, 3.1e12, 3.0e12, 3.0e12 (assumed to be that for hopping in the easiest direction, so these rates may be tenfold off or more)", "note": "The barrier is under 3 kT from 250 °C in PBEsol. The motion is then no longer by separate hops, and the rate is only a scale.", "PBEsol": "2.9e10, 7.3e10, 2.1e11, 3.8e11", "r²SCAN+rVV10": "3.1e9, 1.2e10, 6.0e10, 1.4e11", "RPBE": "1.0e6, 2.0e7, 6.2e8, 4.1e9", "fastest_over_slowest": "2.8e4, 3.6e3, 3.4e2, 93"}}, "routes_in_PBEsol": {"barrier for hopping, in the easiest direction": "Routes of this height span the whole plane. On the corrected potential one of them has 2 moves, of 1.5 and 1.5 Å, and advances by (-2.7, 0.0) Å.", "barrier for exchange with a surface atom": "On the corrected potential the Cu atom that is pushed out ends 3.2 Å from where the adatom was."}, "sites_and_saddles_in_PBEsol": {"lowest site": {"place": "an fcc hollow (above no atom of the second layer)", "nearest_neighbours_A": "3 Cu at 2.36", "height_over_the_clean_slab's_outermost_atom_A": 1.62, "most_displaced_atom_of_the_slab": "Cu, by 0.18 Å", "adatom's_Bader_charge_e": -0.21, "adatom's_Hirshfeld_moment_muB": 0.25, "cell's_moment_muB": 0.39, "change_in_the_work_function_eV": -0.18, "atoms_around_the_adatom_A": "Rh 0.00 0.00 0.00; Cu 0.00 1.72 -1.61; Cu 1.49 -0.86 -1.61; Cu -1.49 -0.86 -1.61; Cu -2.63 1.52 -1.58; Cu 0.00 -3.04 -1.58; Cu 2.63 1.52 -1.58; Rh -1.33 0.77 -3.69; Rh 0.00 -1.54 -3.69; Rh 1.33 0.77 -3.69"}, "saddle of the hop": {"energy_over_the_lowest_site_eV": 0.107, "place": "0.3 Å from an hcp hollow (above an atom of the second layer)", "nearest_neighbours_A": "2 Cu at 2.34, 1 Cu at 2.42", "height_over_the_clean_slab's_outermost_atom_A": 1.57, "most_displaced_atom_of_the_slab": "Cu, by 0.29 Å", "adatom's_Bader_charge_e": -0.21, "adatom's_Hirshfeld_moment_muB": 0.53, "cell's_moment_muB": 0.9, "change_in_the_work_function_eV": -0.17, "adatom's_rough_share_of_the_motion_along_the_path": 0.65, "atoms_around_the_adatom_A": "Rh 0.00 0.00 0.00; Cu 1.33 1.08 -1.58; Cu -0.27 -1.70 -1.58; Cu -1.63 0.94 -1.53; Cu 2.33 -1.34 -1.52; Cu -2.88 -1.41 -1.56; Cu -0.21 3.20 -1.56; Rh -0.21 0.12 -3.60"}, "saddle of the exchange": {"energy_over_the_lowest_site_eV": 0.12, "nearest_neighbours_A": "1 Cu at 2.27, 2 Cu at 2.32, 1 Rh at 2.37", "height_over_the_clean_slab's_outermost_atom_A": 0.16, "most_displaced_atom_of_the_slab": "Cu, by 1.23 Å, with its neighbours 2 Cu at 2.24, 1 Rh at 2.27 Å", "adatom's_Bader_charge_e": -0.21, "adatom's_Hirshfeld_moment_muB": 0.0, "change_in_the_work_function_eV": 0.09, "adatom's_rough_share_of_the_motion_along_the_path": 0.18, "atoms_around_the_adatom_A": "Rh 0.00 0.00 0.00; Cu 0.00 -2.20 0.56; Cu 1.84 1.41 -0.03; Cu -1.84 1.41 -0.03; Rh 0.00 0.33 -2.34; Cu -2.54 -1.16 -0.10; Cu 2.54 -1.16 -0.10; Rh -1.32 -1.97 -2.20; Rh 1.32 -1.97 -2.20; Cu 0.00 3.35 -0.14; Rh -2.67 0.33 -2.22; Rh 2.67 0.33 -2.22; Rh -1.33 2.65 -2.24; Rh 1.33 2.65 -2.24; Cu 1.56 -3.63 -0.17; Cu -1.56 -3.63 -0.17"}, "end of the exchange": {"energy_over_the_lowest_site_eV": -1.223, "nearest_neighbours_A": "1 Cu at 2.42, 1 Rh at 2.63, 2 Rh at 2.64, 2 Cu at 2.65, 2 Cu at 2.66, 2 Cu at 2.75", "height_over_the_clean_slab's_outermost_atom_A": 0.07, "most_displaced_atom_of_the_slab": "Cu, by 2.46 Å, with its neighbours 2 Cu at 2.36, 1 Rh at 2.42 Å", "place": "in the place of the atom that it pushed out", "adatom's_Bader_charge_e": -0.24, "adatom's_Hirshfeld_moment_muB": 0.0, "change_in_the_work_function_eV": -0.2, "atoms_around_the_adatom_A": "Rh 0.00 0.00 0.00; Cu 0.00 -1.70 1.73; Rh 0.00 1.51 -2.15; Rh -1.33 -0.78 -2.14; Rh 1.33 -0.78 -2.14; Cu -1.32 2.29 -0.05; Cu 1.32 2.29 -0.05; Cu -2.66 -0.03 -0.04; Cu 2.66 -0.03 -0.04; Cu 1.41 -2.36 -0.05; Cu -1.41 -2.36 -0.05; Rh -2.67 1.52 -2.13; Rh 2.67 1.52 -2.13; Rh 0.00 -3.10 -2.15"}, "other site 1": {"energy_over_the_lowest_site_eV": 0.101, "place": "an hcp hollow (above an atom of the second layer)", "nearest_neighbours_A": "3 Cu at 2.35", "height_over_the_clean_slab's_outermost_atom_A": 1.52, "most_displaced_atom_of_the_slab": "Cu, by 0.26 Å", "adatom's_Bader_charge_e": -0.2, "adatom's_Hirshfeld_moment_muB": 0.52, "cell's_moment_muB": 0.88, "change_in_the_work_function_eV": -0.15, "atoms_around_the_adatom_A": "Rh 0.00 0.00 0.00; Cu -1.56 0.90 -1.51; Cu 1.56 0.90 -1.51; Cu 0.00 -1.80 -1.51; Cu 2.62 -1.51 -1.50; Cu 0.00 3.03 -1.50; Cu -2.63 -1.52 -1.50; Rh 0.00 0.00 -3.53"}}, "clean_surface": {"work_function_eV": {"PBEsol": 4.86, "r²SCAN+rVV10": 4.84, "RPBE": 4.52}, "top_layer's_d_band_centre_from_the_Fermi_level_eV": {"PBEsol": {"Cu": -2.11}}, "largest_Hirshfeld_moment_of_an_atom_muB": {"PBEsol": 0.0, "r²SCAN+rVV10": 0.43, "RPBE": 0.0}}, "free_atom": {"moment_muB": {"PBEsol": 3.0, "r²SCAN+rVV10": 3.0, "RPBE": 3.0}}, "notes_on_the_results": {"doubts": ["The clean slab is magnetic in r²SCAN+rVV10 (up to 0.43 μB on an atom), but not in PBEsol and RPBE. That magnetism may be an error of the functional, which its values then carry."]}, "run_times": ["r²SCAN+rVV10 relaxation of a bulk metal in the DFT code (1 atoms): 9 s on 8 vCPUs (AMD EPYC).", "r²SCAN+rVV10 relaxation of a clean slab (64 atoms): 2,117 s on 16 vCPUs (AMD EPYC).", "PBEsol relaxation of a bulk metal in the DFT code (1 atoms): 8 s on 8 vCPUs (AMD EPYC).", "PBEsol relaxation of a clean slab, 2 runs (64 atoms): 43 to 260 s each on 16 vCPUs (AMD EPYC).", "search for sites and paths on the learned potential PET-MAD-S v1.6.0 (65 atoms): 269 s on 8 vCPUs (AMD EPYC).", "PBEsol single points that steer the search in the DFT code, 6 runs (65 atoms): 79 to 189 s each on 16 vCPUs (AMD EPYC).", "search for sites and paths on the learned potential PET-OMAD-S v1.0.0, corrected to the DFT points so far, 3 runs (65 atoms): 121 to 189 s each on 8 vCPUs (AMD EPYC, Intel Xeon).", "PBEsol points that settle a minimum, and its search for lower states, in the DFT code, 3 runs (65 atoms): 195 to 312 s each on 16 vCPUs (AMD EPYC).", "PBEsol points that settle a saddle, and its search for lower states, in the DFT code, 2 runs (65 atoms): 281 to 510 s each on 16 vCPUs (AMD EPYC).", "PBEsol single point of a clean slab, with the search for lower states, in the DFT code (64 atoms): 245 s on 16 vCPUs (AMD EPYC).", "PBEsol states of a free atom in the DFT code (1 atoms): 15 s on 8 vCPUs (AMD EPYC).", "PBEsol single points for the adatom's vibrations in the DFT code, 2 runs (65 atoms): 296 to 617 s each on 16 vCPUs (AMD EPYC).", "r²SCAN+rVV10 single point of a clean slab, with the search for lower states, in the DFT code (64 atoms): 456 s on 16 vCPUs (AMD EPYC).", "r²SCAN+rVV10 states of a free atom in the DFT code (1 atoms): 35 s on 8 vCPUs (AMD EPYC).", "r²SCAN+rVV10 points that settle a minimum, and its search for lower states, in the DFT code, 2 runs (65 atoms): 712 to 939 s each on 16 vCPUs (AMD EPYC).", "r²SCAN+rVV10 points that settle a saddle, and its search for lower states, in the DFT code, 2 runs (65 atoms): 906 to 1,812 s each on 16 vCPUs (AMD EPYC).", "RPBE relaxation of a bulk metal in the DFT code (1 atoms): 8 s on 8 vCPUs (AMD EPYC).", "RPBE relaxation of a clean slab, 2 runs (64 atoms): 54 to 411 s each on 16 vCPUs (AMD EPYC).", "RPBE single point of a clean slab, with the search for lower states, in the DFT code (64 atoms): 342 s on 16 vCPUs (AMD EPYC).", "RPBE states of a free atom in the DFT code (1 atoms): 13 s on 8 vCPUs (AMD EPYC).", "RPBE points that settle a minimum, and its search for lower states, in the DFT code, 2 runs (65 atoms): 372 to 477 s each on 16 vCPUs (AMD EPYC).", "RPBE points that settle a saddle, and its search for lower states, in the DFT code, 2 runs (65 atoms): 319 to 564 s each on 16 vCPUs (AMD EPYC)."]}